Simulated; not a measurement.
{"formula": "Ba2SrCa7", "space_group": "Cmmm", "property": "magnetic ground state among collinear orders", "method": {"name": "r²SCAN", "program": "dft", "known_error": "On metals with no moment on V to Ni or in an f shell in our tests, it told rightly whether a magnet has a net moment or is an antiferromagnet in 4 of 7, gave moments to 7 of 18 that have no magnetic order, and made weak magnets' moments several times too large. Its competing phases and elements may have used any of our builds. Put on one zero, their energies agreed within 0.13 meV per atom in nine of ten, but about one magnetic run in fifty ended in another state."}, "notes": ["The moments are spins alone, and a site's is that within a sphere whose radius is about 0.4 of its atom's shortest bond.", "A label such as Ca2 counts that element's sites, in the structure's order."], "caution": "Some of these results are doubtful; see the notes after them.", "structure": {"cell": {"a": 7.511, "b": 33.719, "c": 3.926}, "sites": [["Ba", "4i", 0, 0.207, 0], ["Sr", "2c", 0.5, 0, 0.5], ["Ca", "2a", 0, 0, 0], ["Ca", "4j", 0, 0.3183, 0.5], ["Ca", "8p", 0.249, 0.4029, 0]], "relaxed_in": "r²SCAN", "starting_structure": "a calculated one from the Alexandria database"}, "values": {"magnetic_order": "ferromagnetic", "kind_of_order_is_decided_in_this_method": false, "net_moment_μB_per_formula_unit": 0.2, "magnetisation_T": 0.005, "site_moments_μB": {"Ba": [0.17, -0.05], "Ca2": [0.05, -0.05]}, "spin_polarisation_at_fermi_level_percent": -8, "list_of_orders": [{"order": "weak moments", "energy_meV_per_magnetic_atom": -59}, {"order": "parallel spins", "energy_meV_per_magnetic_atom": 0}, {"order": "spins opposed in all of the Ba–Ba pairs at 4.71 Å and all of the Ba–Sr pairs at 8.18 Å (0.1 μB on Ba and 0.2 μB on Sr)", "energy_meV_per_magnetic_atom": 70}]}, "ground_state": {"method": "r²SCAN", "program": "dft", "energy_above_hull_meV_per_atom": 78}, "notes_on_the_results": {"notes": ["A rougher run with slight opposed spins ended close enough in energy to parallel spins that those may not be the lowest, so the kind of order isn't decided.", "By their coarse meshes of k-points, the list's energies can be several meV off.", "The polarisation is averaged over about 0.1 eV, and is negative since it favours the minority spin.", "DFT often gives a metal weak moments that the real one lacks, so this one's may not be real.", "This is the lowest state found from 14 collinear starts. The list's distances and energies, per magnetic atom, are from rougher runs with fewer k-points, on the structure relaxed from parallel spins. With the two compared states relaxed and with the full k-points, the best other state lies 53 meV per magnetic atom higher. The list leaves out further states, from −48 up. One rougher run, whose opposed spins are slight within the atomic spheres, ended 9.3 meV per magnetic atom above parallel spins, and isn't counted among the other states. So parallel spins may lead by less or not at all. The atoms that count as magnetic here are half of the Ba.", "In its magnetic order, a distortion shifts atoms by up to 0.02 Å, which is averaged out in the structure that is given."]}}